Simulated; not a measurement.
{"formula": "La3RuC3", "space_group": "Cmcm", "property": "electric field gradients and quadrupole couplings", "method": {"name": "r²SCAN", "program": "dft", "known_error": "In our tests on 74 crystals, 83 quadrupole couplings of various elements lay typically 10% from the measured ones, and within 25% four times in five, though small ones can be far off."}, "notes": ["The gradients are for atoms at rest. Vzz is the tensor's principal value of largest size. A coupling is the size of eQVzz/h, for the isotope's tabulated quadrupole moment Q (Stone, IAEA, INDC(NDS)-0833, 2021). A site's number counts its element's sites in the structure's order."], "caution": "Some of these results are doubtful; see the notes after them.", "structure": {"cell": {"a": 8.954, "b": 10.952, "c": 5.521}, "sites": [["La", "4c", 0, 0.1096, 0.25], ["La", "8g", 0.2065, 0.3787, 0.25], ["Ru", "4c", 0, 0.6986, 0.25], ["C", "4c", 0, 0.8768, 0.25], ["C", "8g", 0.1944, 0.6302, 0.25]], "relaxed_in": "r²SCAN", "starting_structure": "a guess, made by putting other elements into a known structure and scaling its cell"}, "values": {"sites": {"La1": {"Vzz_1e21_V_per_m2": 19.5, "asymmetry": 0.56, "Vzz_axis": "along b (towards a neighbouring C)", "isotope": "139La", "quadrupole_coupling_size_MHz": 97.1, "highest_NQR_line_MHz": 20.1}, "La2": {"Vzz_1e21_V_per_m2": 16.9, "asymmetry": 0.46, "Vzz_axis": "at 19° to its shortest bond (to C)", "isotope": "139La", "quadrupole_coupling_size_MHz": 84.3, "highest_NQR_line_MHz": 17.7}, "Ru": {"Vzz_1e21_V_per_m2": 8.93, "asymmetry": 0.78, "isotope": "101Ru", "quadrupole_coupling_size_MHz": 99.4, "highest_NQR_line_MHz": 27.2}, "C1": {"Vzz_1e21_V_per_m2": 1.26, "asymmetry": 0.39}, "C2": {"Vzz_1e21_V_per_m2": -2.24, "asymmetry": 0.64}}}, "ground_state": {"method": "r²SCAN", "program": "dft", "energy_above_hull_meV_per_atom": 114, "magnetic_order": "none"}, "notes_on_the_results": {"notes": ["At Ru, C1 and C2, a coarser mesh of k-points may change the gradient by up to a quarter, or by 0.04 × 10²¹ V/m² where it is small."]}, "run_times": {"this_property": ["r²SCAN single point with electric field gradients, 2 runs (14 atoms): 10 s (336 k-points) and 19 s (686 k-points) on 16 vCPUs (AMD EPYC)."]}}